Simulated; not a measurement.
{"formula": "YMnCrO5", "space_group": "P2_1/c", "property": "Bader charges", "method": {"name": "r²SCAN+U (U = 1.7 eV on Mn and 1 eV on Cr), with Bader's analysis of the density", "program": "our DFT code", "known_error": "In our tests on over 100 crystals, our DFT code's and VASP's mean charges of an element differed by 0.01 e in the median, and by about 0.3 e at most, in perchlorates, where our DFT code's match a calculation with all the electrons."}, "notes": ["Sites are numbered by element in the order of the structure's list, and are given only where an element's atoms differ by 0.05 e or more.", "A Bader charge is not an oxidation state: in a salt it's usually smaller, and in an alloy it also counts how the atoms share the space.", "Our own script averages the atoms' charges, and gives any maximum of the density on a bond between two like atoms of a non-metal or metalloid to those atoms.", "The remaining notes are on the crystal's structure and ground state.", "In our tests on oxides, the gap in r²SCAN with a U missed measured ones by 0.5 eV on average, and was about as often too wide as too narrow.", "r²SCAN+U can choose the wrong magnetic order, or give one to a crystal that really has none.", "With a U, an order of the d orbitals can distort a crystal far more than it really does."], "structure": {"cell": {"a": 5.737, "b": 7.218, "c": 8.495, "beta": 90.14}, "sites": [["Y", "4e", 0.0026, 0.1356, 0.1728], ["Mn", "4e", 0.4967, 0.0913, 0.8497], ["Cr", "4e", 0.2535, 0.5054, 0.9967], ["O", "4e", 0.007, 0.1659, 0.4456], ["O", "4e", 0.241, 0.1093, 0.7081], ["O", "4e", 0.244, 0.6103, 0.7933], ["O", "4e", 0.2753, 0.5012, 0.5008], ["O", "4e", 0.4922, 0.6449, 0.0789]], "relaxed_in": "r²SCAN+U (U = 1.7 eV on Mn and 1 eV on Cr)", "starting_structure": "a calculated one from the Materials Project"}, "values": {"mean_charges_e": {"Y": 2.28, "Mn": 1.84, "Cr": 2.03, "O": -1.23}, "charges_of_unlike_sites_e": {"O1": -1.24, "O2": -1.27, "O3": -1.25, "O4": -1.26, "O5": -1.12}, "mean_basin_volumes_Å3": {"Y": 12.0, "Mn": 8.7, "Cr": 6.8, "O": 12.1}}, "ground_state": {"method": "r²SCAN+U", "program": "our DFT code", "energy_above_hull_meV_per_atom": 32, "magnetic_order": "ferromagnetic"}, "notes_on_the_results": {"notes": ["The remaining notes are on the crystal's structure and ground state.", "The crystal's relaxation began in space group Pbam with 32 atoms in the primitive cell, and didn't keep that symmetry."]}, "run_times": {"this_property": ["Our DFT code, r²SCAN+U single point with Bader charges (32 atoms, 120 k-points, spin-polarised): 64 s on 16 vCPUs (AMD EPYC)."]}}